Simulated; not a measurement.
{"formula": "La3YO6", "space_group": "Ia-3", "property": "electric field gradients and quadrupole couplings", "method": {"name": "r²SCAN", "program": "dft", "known_error": "In our tests on 74 crystals, 83 quadrupole couplings of various elements lay typically 10% from the measured ones, and within 25% four times in five, though small ones can be far off."}, "notes": ["The gradients are for atoms at rest. Vzz is the tensor's principal value of largest size. A coupling is the size of eQVzz/h, for the isotope's tabulated quadrupole moment Q (Stone, IAEA, INDC(NDS)-0833, 2021).", "The remaining notes are on the crystal's structure and ground state.", "The gap in r²SCAN is typically 20 to 30% too narrow, by our tests."], "caution": "Some of these results are doubtful; see the notes after them.", "values": {"sites": {"La": {"Vzz_1e21_V_per_m2": -14.5, "asymmetry": 0.96, "Vzz_axis": "at 47° to its shortest bond (to O)", "isotope": "139La", "quadrupole_coupling_size_MHz": 72.1, "highest_NQR_line_MHz": 13.9}, "Y": {"Vzz_1e21_V_per_m2": 11.5, "asymmetry": 0.0}, "O": {"Vzz_1e21_V_per_m2": 1.86, "asymmetry": 0.11, "isotope": "17O", "quadrupole_coupling_size_MHz": 1.15, "highest_NQR_line_MHz": 0.344}}}, "structure": {"cell": {"a": 11.192}, "sites": [["La", "24d", 0.2815, 0, 0.25], ["Y", "8a", 0, 0, 0], ["O", "48e", 0.0954, 0.1343, 0.6266]], "relaxed_in": "r²SCAN", "starting_structure": "an ordered model of a disordered alloy, made by putting other elements into a structure from the Materials Project or the Crystallography Open Database and relaxing it with the learned potential PET-OMat"}, "ground_state": {"method": "r²SCAN", "program": "dft", "energy_above_hull_meV_per_atom": 23, "magnetic_order": "none"}, "notes_on_the_results": {"notes": ["Where the asymmetry is near 1, Vzz's sign and axis say little.", "The remaining notes are on the crystal's structure and ground state.", "Another structure of this formula, one built by analogy in space group R-3, lies 20 meV per atom below the crystal."]}, "run_times": {"this_property": ["r²SCAN single point with electric field gradients (40 atoms, 4×4×4 k-mesh): 9 s on 16 vCPUs (AMD EPYC)."]}}